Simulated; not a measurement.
{"material": "Er₃Si₅ on BeTe(001)", "family": "semiconductors under one contact", "design": {"semiconductor": "BeTe", "face": "(001)", "contact": "Er3Si5"}, "name": "Er₃Si₅ on BeTe(001)", "semiconductor": "BeTe", "semiconductor_face": "(001)", "contact": "Er3Si5", "contact_structure": "AlB₂ type with ordered vacancies", "contact_space_group": "P-62m", "spin": "none, so any magnetic order is left out", "terminating_element": null, "segregated_element": null, "method": "Periodic cells of alternating semiconductor and contact, each with two interfaces and its own orientation of the contact, which takes the strain. The learned potential PET-MAD chose each cell's endings and arrangement. Our DFT code then relaxed all but the semiconductor's middle in r²SCAN (PAW, 480 eV). A barrier joins r²SCAN's Fermi level to the bulk's HSE06 band edges through the electrostatic potential in that middle, with spin–orbit coupling in the valence edge. It and the interface energy are means of the cell's two interfaces. The interface energy is against the bulk semiconductor and the strained contact, whose strain energy is the learned potential's, at the chemical potentials given, and against the pure element for any added atoms. A relaxation has settled once its forces are under 0.12 eV/Å and the next step promises under 0.03 eV, or once they are under 0.35 eV/Å and two steps have gained under 0.03 eV.", "check_against_measurements": {"summary": "The calculated electron barriers were compared with 84 published values, for cleanly laid metals and a few silicides on 16 semiconductors, and their difference between two semiconductors under one contact was 0.42 eV off (root mean square), or 0.38 eV without two partly finished cases. Diamond, SiC, GaN and ZnO were then set aside, as their barriers had been 0.6 to 1.2 eV off in separate checks of changing the contact, and on the other eleven it was 0.30 eV off, against 0.58 eV for predicting none, with barriers that were 0.16 eV too low on average, and nearly 0.4 eV on ZnS, ZnTe and CdTe. The difference between two contacts on one III–V crystal was worse than predicting none, and so was that between two nitrides or other such compounds on Si or Ge. On Ge, counting a later comparison, six of the seven contacts that were calculated under 0.35 eV measure 0.49 to 0.60. The ordered alloys, InAs, GaSb, AlSb, AlP, BP, BAs, BeTe, CdSe, the polar faces of CdS, compound contacts on any of these but Si and Ge, hole barriers, interface energies and the effect of changing the face are unchecked.", "properties": {"electron barrier": {"bar": "missed, with an error in a change of 0.42 eV, against a bar of 0.40 and 1.50 for predicting no change, once two partly finished cases are counted", "least_change_taken_as_resolved": "0.45 eV"}}, "failed": {"a barrier's change between two contacts on one III–V crystal": "an error in a change of 0.22 eV, against a bar of 0.40 and 0.17 for predicting no change", "a barrier's change between two nitrides or other such compounds on Si or Ge": "an error in a change of 0.36 eV, against a bar of 0.40 and 0.26 for predicting no change"}}, "known_limit": "Where our DFT code holds a lanthanide's 4f shell in the core, it uses pslibrary's PAW files with an added f projector. That projector was set by agreement with VASP, so a repeat in VASP isn't wholly independent.", "notes": ["a negative interface energy may mean that the two crystals gain by reacting, or may come from a free chemical potential's being put in the middle of its range. The barrier is that of the arrangements found, and another search could give a different one", "the 4f electrons of Er are held in the core, as for a trivalent atom", "every interface is clean and at 0 K; the search lets the outer 3 to 4 Å of each crystal mix, which for a reactive metal can take up most or all of the contact, as that may be only 11 Å thick", "the search is short and can miss the lowest arrangement, and the barriers have no image lowering or band bending", "the k-mesh is shifted to leave out the zone's centre, so states at a band's very edge aren't sampled; a negative barrier means that the Fermi level lies in the band, and its size is rough", "VASP supplied the band edges' small steps from the k-mesh to the true extrema, and the spin–orbit shift", "the learned potential was given Y in place of Er"], "caution": "Some of these results are doubtful; see the notes after them.", "electron_barrier_eV": 2.0, "hole_barrier_eV": 0.41, "hse06_band_gap_eV": 2.41, "interface_energy_J_per_m2": -0.42, "values_are": "means over the cells", "cells_without_a_result": 0, "barrier_standard_error_eV": 0.1, "barrier_standard_error_is": "from the 0.14 eV by which such a contact's cells usually scatter", "chemical_potentials_against_the_elements_eV": {"Be": -0.47, "Te": -0.47, "Er": -0.93, "Si": -0.56}, "cells": [{"contact_face": "(11-20)", "contact_strains_percent": [6.2, -2.8], "area_angstrom2": 96.1, "formula": "Be48Er24Si32Te54", "electron_barrier_eV": 2.02, "hole_barrier_eV": 0.39, "interface_energy_J_per_m2": -0.44, "rough_electron_barriers_at_the_semiconductors_upper_and_lower_faces_from_the_field_in_its_middle_eV": [2.13, 1.9], "k_mesh": [4, 2, 1], "largest_force_eV_per_angstrom": 0.081, "relaxation_settled": true, "thickest_mixed_layer_angstrom": 0.0, "contact_atoms": 56, "contact_atoms_over_3.6_angstrom_from_the_semiconductors": 44, "structure_from_the_learned_potential": {"lattice_angstrom": [[0.0, 8.005, 0.0], [-12.007, 0.0, 0.0], [-0.022, -2.001, 37.395]], "species": ["Si", "Si", "Si", "Si", "Si", "Si", "Si", "Si", "Si", "Er", "Er", "Er", "Er", "Er", "Er", "Te", "Te", "Te", "Te", "Te", "Te", "Be", "Be", "Be", "Be", "Be", "Be", "Te", "Te", "Te", "Te", "Te", "Te", "Be", "Be", "Be", "Be", "Be", "Be", "Te", "Te", "Te", "Te", "Te", "Te", "Be", "Be", "Be", "Be", "Be", "Be", "Te", "Te", "Te", "Te", "Te", "Te", "Be", "Be", "Be", "Be", "Be", "Be", "Te", "Te", "Te", "Te", "Te", "Te", "Be", "Be", "Be", "Be", "Be", "Be", "Te", "Te", "Te", "Te", "Te", "Te", "Be", "Be", "Be", "Be", "Be", "Be", "Te", "Te", "Te", "Te", "Te", "Te", "Be", "Be", "Be", "Be", "Be", "Be", "Te", "Te", "Te", "Te", "Te", "Te", "Be", "Be", "Be", "Be", "Be", "Be", "Te", "Te", "Te", "Te", "Te", "Te", "Er", "Er", "Er", "Er", "Er", "Er", "Si", "Si", "Si", "Si", "Si", "Si", "Si", "Si", "Si", "Si", "Si", "Er", "Er", "Er", "Er", "Er", "Er", "Si", "Si", "Si", "Si", "Si", "Si", "Si", "Si", "Si", "Si", "Er", "Er", "Er", "Er", "Er", "Er", "Si", "Si"], "cartesian_positions_angstrom": [[-4.003, 1.998, -15.828], [0.047, 1.997, -15.828], [-3.907, 6.0, -15.753], [-0.049, 6.002, -15.755], [-9.933, 6.002, -14.638], [-6.03, 6.003, -14.637], [-6.042, 2.001, -14.593], [-9.918, 2.0, -14.595], [-1.977, 2.0, -14.529], [-7.98, 7.992, -13.67], [-7.979, 4.016, -13.67], [-4.094, 0.021, -13.617], [-4.096, 3.98, -13.616], [-11.854, 3.977, -13.617], [-11.855, 0.025, -13.617], [-7.995, 2.003, -11.334], [-8.008, 6.006, -11.328], [-3.964, 6.005, -11.332], [-0.055, 6.004, -11.342], [-3.985, 2.002, -11.291], [0.008, 2.003, -11.289], [-6.007, 6.006, -9.937], [-10.016, 6.006, -9.944], [-6.007, 2.003, -9.918], [-9.985, 2.003, -9.915], [-1.992, 2.004, -9.899], [-2.007, 6.006, -9.886], [-6.001, 8.001, -8.498], [-6.0, 4.01, -8.499], [-10.005, 7.998, -8.5], [-10.005, 4.012, -8.501], [-1.997, 0.002, -8.476], [-1.997, 4.004, -8.477], [-8.004, 8.0, -7.084], [-8.004, 4.01, -7.085], [-4.007, 0.001, -7.075], [-4.007, 4.005, -7.076], [-11.998, 0.001, -7.074], [-11.998, 4.005, -7.074], [-8.004, 6.003, -5.66], [-8.004, 2.002, -5.667], [-4.003, 6.004, -5.658], [-4.004, 2.002, -5.659], [0.003, 6.004, -5.657], [0.003, 2.002, -5.658], [-6.004, 2.001, -4.245], [-6.004, 6.004, -4.245], [-2.001, 2.001, -4.245], [-2.001, 6.004, -4.245], [-10.006, 2.001, -4.245], [-10.006, 6.004, -4.245], [-6.004, 4.002, -2.83], [-6.004, 8.005, -2.83], [-2.001, 4.002, -2.83], [-2.001, 8.005, -2.83], [-10.006, 4.002, -2.83], [-10.006, 8.005, -2.83], [-4.002, 0.0, -1.415], [-4.002, 4.002, -1.415], [0.0, 0.0, -1.415], [0.0, 4.002, -1.415], [-8.005, 0.0, -1.415], [-8.005, 4.002, -1.415], [-4.002, 2.001, 0.0], [-4.002, 6.004, 0.0], [0.0, 2.001, 0.0], [0.0, 6.004, 0.0], [-8.005, 2.001, 0.0], [-8.005, 6.004, 0.0], [-2.001, 6.004, 1.415], [-2.001, 2.001, 1.415], [-10.006, 6.004, 1.415], [-10.006, 2.001, 1.415], [-6.004, 6.004, 1.415], [-6.004, 2.001, 1.415], [-2.001, 8.005, 2.83], [-2.001, 4.002, 2.83], [-10.006, 8.005, 2.83], [-10.006, 4.002, 2.83], [-6.004, 8.005, 2.83], [-6.004, 4.002, 2.83], [0.0, 4.002, 4.245], [0.0, 0.0, 4.245], [-8.005, 4.002, 4.245], [-8.005, 0.0, 4.245], [-4.002, 4.002, 4.245], [-4.002, 0.0, 4.245], [-0.002, 6.002, 5.656], [-0.002, 2.0, 5.656], [-8.007, 6.002, 5.659], [-8.005, 2.0, 5.659], [-4.003, 6.002, 5.656], [-4.004, 2.0, 5.656], [-2.003, 6.002, 7.078], [-2.004, 2.001, 7.078], [-6.004, 2.002, 7.082], [-10.01, 6.002, 7.081], [-6.004, 6.002, 7.08], [-10.01, 2.002, 7.08], [-2.005, -0.002, 8.485], [-10.011, -0.002, 8.488], [-6.005, -0.003, 8.488], [-2.004, 4.0, 8.487], [-6.004, 4.001, 8.493], [-10.012, 4.0, 8.492], [-4.004, -0.004, 9.919], [-8.009, 8.001, 9.914], [-0.008, -0.004, 9.919], [-8.009, 3.998, 9.92], [-0.009, 4.0, 9.924], [-4.0, 3.999, 9.924], [-8.009, 6.0, 11.309], [-8.009, 1.994, 11.309], [-3.993, 1.995, 11.316], [-3.991, 5.999, 11.318], [-0.022, 1.996, 11.316], [-0.022, 5.999, 11.318], [-10.022, 1.976, 13.632], [-10.022, 6.024, 13.632], [-5.994, 6.025, 13.634], [-5.993, 1.975, 13.634], [-2.006, 1.96, 13.669], [-2.006, 6.042, 13.673], [-11.99, 3.998, 14.588], [-4.024, 3.998, 14.59], [-8.007, 3.998, 14.593], [-8.006, 8.001, 14.628], [-0.041, -0.003, 14.745], [-3.964, 8.001, 14.749], [-2.002, 4.002, 15.854], [-6.009, 4.002, 15.911], [-5.984, 8.004, 15.916], [-10.004, 4.003, 15.91], [-10.028, 8.005, 15.913], [-8.006, 1.996, 16.958], [-8.006, 6.005, 16.958], [-4.036, 2.015, 17.01], [-4.037, 5.986, 17.009], [-11.973, 2.014, 17.008], [-11.974, 5.988, 17.007], [-2.0, 3.999, 18.193], [-2.002, 8.003, 17.882], [-9.74, 3.998, 18.282], [-9.793, 8.001, 18.286], [-6.273, 4.0, 18.285], [-6.222, 8.002, 18.29], [0.084, 4.004, 19.274], [-0.01, 8.007, 19.214], [-4.083, 4.003, 19.275], [-3.995, 8.006, 19.213], [-2.001, 1.981, 20.417], [-2.001, 6.023, 20.412], [-10.019, 2.001, 20.439], [-10.018, 6.002, 20.438], [-5.986, 2.002, 20.439], [-5.986, 6.002, 20.439], [-8.004, 4.001, 21.33], [-8.002, 8.004, 21.36]]}, "structure_relaxed_in_r2scan": {"lattice_angstrom": [[0.0, 8.005, 0.0], [-12.007, 0.0, 0.0], [-0.014, -2.005, 37.24]], "species": ["Si", "Si", "Si", "Si", "Si", "Si", "Si", "Si", "Si", "Er", "Er", "Er", "Er", "Er", "Er", "Te", "Te", "Te", "Te", "Te", "Te", "Be", "Be", "Be", "Be", "Be", "Be", "Te", "Te", "Te", "Te", "Te", "Te", "Be", "Be", "Be", "Be", "Be", "Be", "Te", "Te", "Te", "Te", "Te", "Te", "Be", "Be", "Be", "Be", "Be", "Be", "Te", "Te", "Te", "Te", "Te", "Te", "Be", "Be", "Be", "Be", "Be", "Be", "Te", "Te", "Te", "Te", "Te", "Te", "Be", "Be", "Be", "Be", "Be", "Be", "Te", "Te", "Te", "Te", "Te", "Te", "Be", "Be", "Be", "Be", "Be", "Be", "Te", "Te", "Te", "Te", "Te", "Te", "Be", "Be", "Be", "Be", "Be", "Be", "Te", "Te", "Te", "Te", "Te", "Te", "Be", "Be", "Be", "Be", "Be", "Be", "Te", "Te", "Te", "Te", "Te", "Te", "Er", "Er", "Er", "Er", "Er", "Er", "Si", "Si", "Si", "Si", "Si", "Si", "Si", "Si", "Si", "Si", "Si", "Er", "Er", "Er", "Er", "Er", "Er", "Si", "Si", "Si", "Si", "Si", "Si", "Si", "Si", "Si", "Si", "Er", "Er", "Er", "Er", "Er", "Er", "Si", "Si"], "cartesian_positions_angstrom": [[-4.012, 2.001, -15.78], [0.04, 2.001, -15.78], [-3.908, 6.003, -15.69], [-0.066, 6.004, -15.691], [-9.922, 6.004, -14.587], [-6.058, 6.004, -14.587], [-6.064, 2.002, -14.587], [-9.916, 2.001, -14.586], [-1.987, 2.002, -14.494], [-7.99, 7.996, -13.651], [-7.99, 4.012, -13.651], [-4.092, 0.057, -13.608], [-4.092, 3.946, -13.607], [-11.889, 3.946, -13.608], [-11.89, 0.057, -13.608], [-7.998, 2.002, -11.342], [-7.999, 6.005, -11.341], [-3.952, 6.005, -11.375], [-0.038, 6.004, -11.376], [-4.003, 2.002, -11.288], [0.011, 2.002, -11.289], [-5.992, 6.005, -9.942], [-10.008, 6.005, -9.943], [-6.011, 2.002, -9.906], [-9.988, 2.002, -9.908], [-1.996, 2.002, -9.891], [-1.996, 6.005, -9.906], [-5.999, 7.997, -8.509], [-5.999, 4.012, -8.509], [-10.004, 7.997, -8.51], [-10.004, 4.012, -8.51], [-1.998, -0.003, -8.491], [-1.998, 4.008, -8.491], [-8.003, 7.996, -7.087], [-8.003, 4.012, -7.087], [-4.004, -0.002, -7.079], [-4.004, 4.005, -7.079], [-12.0, -0.002, -7.079], [-12.0, 4.005, -7.079], [-8.004, 6.004, -5.664], [-8.004, 2.002, -5.676], [-4.003, 6.004, -5.664], [-4.003, 2.002, -5.667], [0.002, 6.004, -5.664], [0.003, 2.002, -5.667], [-6.004, 2.001, -4.245], [-6.004, 6.004, -4.245], [-2.001, 2.001, -4.245], [-2.001, 6.004, -4.245], [-10.006, 2.001, -4.245], [-10.006, 6.004, -4.245], [-6.004, 4.002, -2.83], [-6.004, 8.005, -2.83], [-2.001, 4.002, -2.83], [-2.001, 8.005, -2.83], [-10.006, 4.002, -2.83], [-10.006, 8.005, -2.83], [-4.002, 0.0, -1.415], [-4.002, 4.002, -1.415], [0.0, 0.0, -1.415], [0.0, 4.002, -1.415], [-8.005, 0.0, -1.415], [-8.005, 4.002, -1.415], [-4.002, 2.001, 0.0], [-4.002, 6.004, 0.0], [0.0, 2.001, 0.0], [0.0, 6.004, 0.0], [-8.005, 2.001, 0.0], [-8.005, 6.004, 0.0], [-2.001, 6.004, 1.415], [-2.001, 2.001, 1.415], [-10.006, 6.004, 1.415], [-10.006, 2.001, 1.415], [-6.004, 6.004, 1.415], [-6.004, 2.001, 1.415], [-2.001, 8.005, 2.83], [-2.001, 4.002, 2.83], [-10.006, 8.005, 2.83], [-10.006, 4.002, 2.83], [-6.004, 8.005, 2.83], [-6.004, 4.002, 2.83], [0.0, 4.002, 4.245], [0.0, 0.0, 4.245], [-8.005, 4.002, 4.245], [-8.005, 0.0, 4.245], [-4.002, 4.002, 4.245], [-4.002, 0.0, 4.245], [-0.001, 6.002, 5.668], [-0.001, 2.002, 5.668], [-8.005, 6.002, 5.672], [-8.005, 2.002, 5.672], [-4.003, 6.002, 5.668], [-4.002, 2.002, 5.668], [-2.002, 5.999, 7.093], [-2.002, 2.001, 7.093], [-6.002, 2.001, 7.095], [-10.009, 6.0, 7.094], [-6.002, 6.0, 7.095], [-10.009, 2.001, 7.094], [-2.002, -0.002, 8.511], [-10.01, -0.002, 8.513], [-6.001, -0.002, 8.514], [-2.002, 4.0, 8.523], [-6.001, 4.0, 8.524], [-10.011, 4.0, 8.524], [-3.998, -0.004, 9.937], [-8.006, 8.001, 9.929], [-0.006, -0.004, 9.937], [-8.006, 3.999, 9.944], [-0.006, 3.999, 9.955], [-3.999, 3.998, 9.955], [-8.006, 6.007, 11.348], [-8.006, 1.99, 11.348], [-3.993, 1.987, 11.365], [-3.993, 6.01, 11.365], [-0.012, 1.987, 11.365], [-0.011, 6.01, 11.365], [-10.01, 1.976, 13.653], [-10.01, 6.022, 13.653], [-6.002, 6.022, 13.654], [-6.001, 1.976, 13.654], [-2.002, 1.979, 13.696], [-2.002, 6.019, 13.695], [-11.951, 3.998, 14.563], [-4.059, 3.999, 14.564], [-8.005, 3.998, 14.622], [-8.005, 8.001, 14.658], [-0.028, -0.004, 14.738], [-3.975, 8.001, 14.738], [-2.001, 3.999, 15.806], [-5.993, 3.999, 15.877], [-5.974, 8.002, 15.906], [-10.017, 3.999, 15.877], [-10.035, 8.002, 15.905], [-8.004, 2.001, 16.925], [-8.004, 5.996, 16.925], [-4.02, 2.053, 16.963], [-4.02, 5.945, 16.963], [-11.989, 2.054, 16.963], [-11.988, 5.944, 16.963], [-2.001, 3.998, 18.152], [-2.0, 8.001, 17.707], [-9.776, 3.998, 18.24], [-9.786, 8.0, 18.265], [-6.232, 3.998, 18.241], [-6.222, 8.001, 18.266], [0.066, 4.0, 19.22], [-0.021, 8.002, 19.109], [-4.067, 4.0, 19.22], [-3.979, 8.002, 19.11], [-2.0, 1.975, 20.322], [-2.001, 6.023, 20.321], [-10.073, 1.998, 20.364], [-10.073, 5.999, 20.363], [-5.935, 1.999, 20.363], [-5.934, 5.999, 20.363], [-8.004, 3.999, 21.211], [-8.004, 8.001, 21.242]]}}, {"contact_face": "(11-20)", "contact_strains_percent": [6.2, -2.8], "area_angstrom2": 96.1, "formula": "Be48Er24Si33Te54", "electron_barrier_eV": 1.98, "hole_barrier_eV": 0.43, "interface_energy_J_per_m2": -0.4, "rough_electron_barriers_at_the_semiconductors_upper_and_lower_faces_from_the_field_in_its_middle_eV": [1.9, 2.06], "k_mesh": [4, 2, 1], "largest_force_eV_per_angstrom": 0.044, "relaxation_settled": true, "thickest_mixed_layer_angstrom": 0.0, "contact_atoms": 57, "contact_atoms_over_3.6_angstrom_from_the_semiconductors": 45, "structure_from_the_learned_potential": {"lattice_angstrom": [[8.005, 0.0, 0.0], [0.0, 12.007, 0.0], [-2.015, 0.012, 37.387]], "species": ["Si", "Si", "Si", "Si", "Si", "Si", "Si", "Si", "Si", "Er", "Er", "Er", "Er", "Er", "Er", "Te", "Te", "Te", "Te", "Te", "Te", "Be", "Be", "Be", "Be", "Be", "Be", "Te", "Te", "Te", "Te", "Te", "Te", "Be", "Be", "Be", "Be", "Be", "Be", "Te", "Te", "Te", "Te", "Te", "Te", "Be", "Be", "Be", "Be", "Be", "Be", "Te", "Te", "Te", "Te", "Te", "Te", "Be", "Be", "Be", "Be", "Be", "Be", "Te", "Te", "Te", "Te", "Te", "Te", "Be", "Be", "Be", "Be", "Be", "Be", "Te", "Te", "Te", "Te", "Te", "Te", "Be", "Be", "Be", "Be", "Be", "Be", "Te", "Te", "Te", "Te", "Te", "Te", "Be", "Be", "Be", "Be", "Be", "Be", "Te", "Te", "Te", "Te", "Te", "Te", "Be", "Be", "Be", "Be", "Be", "Be", "Te", "Te", "Te", "Te", "Te", "Te", "Er", "Er", "Er", "Er", "Er", "Er", "Si", "Si", "Si", "Si", "Si", "Si", "Si", "Si", "Si", "Si", "Si", "Si", "Er", "Er", "Er", "Er", "Er", "Er", "Si", "Si", "Si", "Si", "Si", "Si", "Si", "Si", "Si", "Si", "Er", "Er", "Er", "Er", "Er", "Er", "Si", "Si"], "cartesian_positions_angstrom": [[2.01, 7.966, -15.861], [2.011, 12.039, -15.858], [6.014, 8.11, -15.694], [6.015, 11.891, -15.693], [6.016, 2.041, -14.619], [6.016, 5.954, -14.621], [2.015, 5.922, -14.635], [2.014, 2.074, -14.632], [2.016, 10.0, -14.592], [4.018, 4.0, -13.657], [8.013, 4.001, -13.658], [0.056, 7.903, -13.627], [0.056, 0.098, -13.624], [3.97, 7.907, -13.627], [3.969, 0.099, -13.624], [7.954, 10.005, -11.382], [4.056, 10.008, -11.379], [4.005, 5.973, -11.29], [8.012, 5.973, -11.29], [4.005, 2.035, -11.288], [8.013, 2.035, -11.288], [2.001, 10.007, -9.996], [2.005, 5.993, -9.899], [2.005, 2.018, -9.898], [6.007, 5.995, -9.904], [6.008, 2.016, -9.902], [6.005, 10.007, -9.909], [2.003, 11.99, -8.521], [2.004, 8.024, -8.518], [6.007, 12.008, -8.495], [6.006, 8.007, -8.493], [2.005, 4.005, -8.461], [6.007, 4.005, -8.466], [0.007, 12.002, -7.089], [3.999, 12.001, -7.09], [0.007, 8.015, -7.087], [3.999, 8.015, -7.087], [4.005, 4.004, -7.06], [8.007, 4.004, -7.06], [4.001, 1.992, -5.659], [4.001, 6.012, -5.659], [4.001, 10.008, -5.661], [0.003, 1.992, -5.658], [0.003, 6.012, -5.659], [0.002, 10.008, -5.661], [6.004, 10.006, -4.245], [6.004, 2.001, -4.245], [6.004, 6.004, -4.245], [2.001, 10.006, -4.245], [2.001, 2.001, -4.245], [2.001, 6.004, -4.245], [6.004, 12.007, -2.83], [6.004, 4.002, -2.83], [6.004, 8.005, -2.83], [2.001, 12.007, -2.83], [2.001, 4.002, -2.83], [2.001, 8.005, -2.83], [0.0, 8.005, -1.415], [0.0, 0.0, -1.415], [0.0, 4.002, -1.415], [4.002, 8.005, -1.415], [4.002, 0.0, -1.415], [4.002, 4.002, -1.415], [0.0, 10.006, 0.0], [0.0, 2.001, 0.0], [0.0, 6.004, 0.0], [4.002, 10.006, 0.0], [4.002, 2.001, 0.0], [4.002, 6.004, 0.0], [2.001, 6.004, 1.415], [2.001, 10.006, 1.415], [2.001, 2.001, 1.415], [6.004, 6.004, 1.415], [6.004, 10.006, 1.415], [6.004, 2.001, 1.415], [2.001, 8.005, 2.83], [2.001, 12.007, 2.83], [2.001, 4.002, 2.83], [6.004, 8.005, 2.83], [6.004, 12.007, 2.83], [6.004, 4.002, 2.83], [4.002, 4.002, 4.245], [4.002, 8.005, 4.245], [4.002, 0.0, 4.245], [8.005, 4.002, 4.245], [8.005, 8.005, 4.245], [8.005, 0.0, 4.245], [4.001, 6.002, 5.657], [4.0, 10.005, 5.657], [4.001, 2.0, 5.657], [-0.002, 6.002, 5.658], [-0.001, 10.005, 5.658], [8.003, 2.0, 5.658], [6.0, 6.003, 7.08], [6.0, 2.002, 7.08], [1.999, 2.002, 7.08], [1.999, 6.002, 7.08], [6.0, 10.005, 7.079], [1.999, 10.005, 7.08], [1.999, -0.001, 8.49], [2.0, 8.002, 8.49], [5.998, -0.002, 8.489], [5.998, 4.001, 8.492], [5.998, 8.003, 8.49], [2.0, 4.001, 8.492], [8.0, -0.0, 9.914], [3.998, -0.001, 9.924], [3.998, 7.998, 9.925], [-0.005, 7.998, 9.915], [3.998, 3.998, 9.927], [8.001, 3.999, 9.918], [7.999, 10.002, 11.305], [3.997, 10.002, 11.314], [3.997, 1.996, 11.322], [3.997, 5.998, 11.323], [8.0, 5.999, 11.31], [8.0, 1.995, 11.31], [1.987, 10.007, 13.633], [6.014, 10.007, 13.633], [6.015, 6.002, 13.644], [6.015, 2.004, 13.643], [1.986, 6.002, 13.644], [1.987, 2.004, 13.644], [-0.002, 7.977, 14.635], [4.0, 7.998, 14.556], [-0.002, 0.024, 14.632], [4.0, 0.004, 14.556], [-0.002, 4.0, 14.625], [4.001, 4.0, 14.563], [8.001, 10.004, 15.876], [3.998, 10.004, 15.838], [3.999, 6.016, 15.88], [-0.004, 5.98, 15.99], [4.0, 1.984, 15.88], [-0.003, 2.017, 15.986], [2.041, 4.001, 16.943], [5.958, 4.002, 16.943], [2.02, 7.991, 17.022], [5.98, 7.99, 17.022], [2.019, 0.014, 17.024], [5.981, 0.014, 17.023], [4.002, 10.005, 18.172], [-0.002, 10.005, 18.218], [4.0, 2.195, 18.248], [-0.004, 2.507, 18.385], [4.0, 5.804, 18.25], [-0.002, 5.473, 18.395], [4.0, 12.057, 19.302], [-0.003, 12.171, 19.174], [3.999, 7.952, 19.301], [-0.002, 7.834, 19.17], [1.981, 10.014, 20.42], [6.018, 10.014, 20.421], [2.022, 1.99, 20.445], [5.977, 1.99, 20.446], [2.021, 6.024, 20.447], [5.978, 6.025, 20.447], [3.998, 4.008, 21.34], [-0.004, 4.01, 21.266]]}, "structure_relaxed_in_r2scan": {"lattice_angstrom": [[8.005, 0.0, 0.0], [0.0, 12.007, 0.0], [-2.01, 0.003, 37.13]], "species": ["Si", "Si", "Si", "Si", "Si", "Si", "Si", "Si", "Si", "Er", "Er", "Er", "Er", "Er", "Er", "Te", "Te", "Te", "Te", "Te", "Te", "Be", "Be", "Be", "Be", "Be", "Be", "Te", "Te", "Te", "Te", "Te", "Te", "Be", "Be", "Be", "Be", "Be", "Be", "Te", "Te", "Te", "Te", "Te", "Te", "Be", "Be", "Be", "Be", "Be", "Be", "Te", "Te", "Te", "Te", "Te", "Te", "Be", "Be", "Be", "Be", "Be", "Be", "Te", "Te", "Te", "Te", "Te", "Te", "Be", "Be", "Be", "Be", "Be", "Be", "Te", "Te", "Te", "Te", "Te", "Te", "Be", "Be", "Be", "Be", "Be", "Be", "Te", "Te", "Te", "Te", "Te", "Te", "Be", "Be", "Be", "Be", "Be", "Be", "Te", "Te", "Te", "Te", "Te", "Te", "Be", "Be", "Be", "Be", "Be", "Be", "Te", "Te", "Te", "Te", "Te", "Te", "Er", "Er", "Er", "Er", "Er", "Er", "Si", "Si", "Si", "Si", "Si", "Si", "Si", "Si", "Si", "Si", "Si", "Si", "Er", "Er", "Er", "Er", "Er", "Er", "Si", "Si", "Si", "Si", "Si", "Si", "Si", "Si", "Si", "Si", "Er", "Er", "Er", "Er", "Er", "Er", "Si", "Si"], "cartesian_positions_angstrom": [[2.005, 7.98, -15.777], [2.006, 12.028, -15.776], [6.008, 8.083, -15.676], [6.008, 11.926, -15.674], [6.008, 2.078, -14.581], [6.008, 5.924, -14.581], [2.006, 5.902, -14.595], [2.006, 2.1, -14.595], [2.006, 10.004, -14.486], [4.008, 4.001, -13.646], [8.008, 4.001, -13.646], [0.07, 7.895, -13.593], [0.07, 0.107, -13.592], [3.94, 7.895, -13.592], [3.94, 0.107, -13.592], [7.94, 10.005, -11.398], [4.065, 10.005, -11.396], [4.003, 5.969, -11.292], [8.005, 5.969, -11.292], [4.003, 2.034, -11.292], [8.005, 2.034, -11.292], [2.0, 10.006, -9.995], [2.002, 5.988, -9.897], [2.001, 2.016, -9.897], [6.004, 5.992, -9.895], [6.004, 2.012, -9.895], [6.003, 10.006, -9.904], [2.002, 11.989, -8.53], [2.002, 8.023, -8.529], [6.004, 12.006, -8.497], [6.004, 8.006, -8.497], [2.002, 4.002, -8.469], [6.004, 4.002, -8.471], [0.005, 11.999, -7.09], [3.998, 11.999, -7.09], [0.005, 8.012, -7.089], [3.998, 8.012, -7.09], [4.003, 4.002, -7.064], [8.005, 4.002, -7.064], [4.0, 1.993, -5.663], [4.0, 6.011, -5.663], [4.001, 10.006, -5.665], [0.003, 1.993, -5.663], [0.003, 6.011, -5.663], [0.002, 10.006, -5.665], [6.004, 10.006, -4.245], [6.004, 2.001, -4.245], [6.004, 6.004, -4.245], [2.001, 10.006, -4.245], [2.001, 2.001, -4.245], [2.001, 6.004, -4.245], [6.004, 12.007, -2.83], [6.004, 4.002, -2.83], [6.004, 8.005, -2.83], [2.001, 12.007, -2.83], [2.001, 4.002, -2.83], [2.001, 8.005, -2.83], [0.0, 8.005, -1.415], [0.0, 0.0, -1.415], [0.0, 4.002, -1.415], [4.002, 8.005, -1.415], [4.002, 0.0, -1.415], [4.002, 4.002, -1.415], [0.0, 10.006, 0.0], [0.0, 2.001, 0.0], [0.0, 6.004, 0.0], [4.002, 10.006, 0.0], [4.002, 2.001, 0.0], [4.002, 6.004, 0.0], [2.001, 6.004, 1.415], [2.001, 10.006, 1.415], [2.001, 2.001, 1.415], [6.004, 6.004, 1.415], [6.004, 10.006, 1.415], [6.004, 2.001, 1.415], [2.001, 8.005, 2.83], [2.001, 12.007, 2.83], [2.001, 4.002, 2.83], [6.004, 8.005, 2.83], [6.004, 12.007, 2.83], [6.004, 4.002, 2.83], [4.002, 4.002, 4.245], [4.002, 8.005, 4.245], [4.002, 0.0, 4.245], [8.005, 4.002, 4.245], [8.005, 8.005, 4.245], [8.005, 0.0, 4.245], [4.001, 6.003, 5.67], [4.001, 10.006, 5.668], [4.001, 2.002, 5.67], [-0.001, 6.003, 5.67], [-0.001, 10.006, 5.669], [8.003, 2.002, 5.67], [6.002, 6.002, 7.093], [6.002, 2.003, 7.093], [2.0, 2.003, 7.093], [2.0, 6.002, 7.093], [6.001, 10.006, 7.09], [2.0, 10.006, 7.09], [1.999, -0.0, 8.512], [1.999, 8.006, 8.512], [6.0, -0.0, 8.512], [6.0, 4.003, 8.519], [6.0, 8.006, 8.512], [1.999, 4.003, 8.519], [8.002, 0.003, 9.93], [3.999, 0.003, 9.933], [3.999, 8.002, 9.934], [-0.003, 8.003, 9.93], [3.999, 4.003, 9.943], [8.002, 4.003, 9.94], [8.001, 10.006, 11.346], [3.998, 10.006, 11.35], [3.998, 1.996, 11.357], [3.998, 6.009, 11.358], [8.001, 6.009, 11.352], [8.001, 1.996, 11.351], [1.992, 10.008, 13.647], [6.004, 10.008, 13.647], [6.005, 5.993, 13.665], [6.005, 2.015, 13.664], [1.991, 5.993, 13.665], [1.991, 2.015, 13.664], [-0.005, 7.98, 14.595], [3.998, 7.986, 14.583], [-0.005, 0.028, 14.595], [3.998, 0.022, 14.583], [-0.005, 4.004, 14.595], [3.998, 4.004, 14.586], [8.0, 10.008, 15.856], [3.998, 10.008, 15.846], [3.998, 6.011, 15.942], [-0.005, 6.005, 15.97], [3.998, 1.997, 15.942], [-0.004, 2.003, 15.968], [2.006, 4.003, 16.884], [5.989, 4.003, 16.884], [2.008, 8.023, 16.958], [5.987, 8.023, 16.959], [2.008, -0.014, 16.959], [5.987, -0.014, 16.959], [3.997, 10.008, 18.169], [-0.005, 10.007, 18.18], [3.998, 2.53, 18.316], [-0.005, 2.611, 18.342], [3.998, 5.477, 18.317], [-0.004, 5.394, 18.343], [3.997, 12.178, 19.084], [-0.005, 12.226, 19.012], [3.998, 7.837, 19.083], [-0.005, 7.788, 19.01], [1.969, 10.008, 20.285], [6.025, 10.008, 20.285], [2.003, 1.945, 20.309], [5.992, 1.945, 20.309], [2.003, 6.064, 20.309], [5.992, 6.064, 20.309], [3.998, 4.004, 21.062], [-0.005, 4.004, 21.075]]}}], "notes_on_the_results": {"notes": ["in cells 1 and 2 the two interfaces together are rich in the semiconductor's anions, as the search could choose among a face's endings and add atoms; a real contact with fewer to draw on could have another barrier", "the chemical potentials given are in the middle of the range that the two crystals allow; the search could add or remove atoms at those, as if from a reservoir, and the interface energy includes what that gained; had the two crystals been their only source, with pure elements left over, the same cells would give about 0.2 J/m², or less if those elements reacted in turn"]}, "run_times": ["structure search with the learned potential PET-MAD, 2 runs (158 to 159 atoms): 567 to 785 s each on 16 vCPUs (AMD EPYC).", "r²SCAN relaxation in our DFT code, 2 runs (158 to 159 atoms): 172 to 187 s each on 16 vCPUs (AMD EPYC).", "r²SCAN single point in our DFT code (158 atoms): 620 s on 16 vCPUs (AMD EPYC).", "r²SCAN single point in our DFT code (159 atoms): 298 s on 16 vCPUs (Intel Xeon)."]}